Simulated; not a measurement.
{"formula": "Tb7MnBr12", "space_group": "R-3", "property": "Bader charges", "method": {"name": "r²SCAN+rVV10, with Bader's analysis of the density", "program": "our DFT code", "known_error": "In our tests on ten compounds of lanthanides with 4f in the core, our DFT code's charge on the lanthanide was 0.03 to 0.08 e higher than VASP's, and no other element's differed by more."}, "notes": ["Sites are numbered by element in the order of the structure's list, and are given only where an element's atoms differ by 0.05 e or more.", "A Bader charge is not an oxidation state: in a salt it's usually smaller, and in an alloy it also counts how the atoms share the space.", "Our own script averages the atoms' charges, and gives any maximum of the density on a bond between two like atoms of a non-metal or metalloid to those atoms.", "The remaining notes are on the crystal's structure and ground state.", "Tb is calculated as trivalent, with its 4f electrons held in the core, so their moment and levels are left out. Its PAW file is pslibrary's, regenerated with an added f projector that was set by agreement with VASP.", "Without a U, the gap in r²SCAN+rVV10 of a compound with moments on an open d shell can be several times too narrow.", "r²SCAN+rVV10 can choose the wrong magnetic order, or give one to a crystal that really has none."], "caution": "Some of these results are doubtful; see the notes after them.", "values": {"mean_charges_e": null}, "structure": {"cell": {"a": 14.52, "c": 10.101}, "sites": [["Tb", "3a", 0, 0, 0], ["Tb", "18f", 0.0453, 0.1675, 0.3518], ["Mn", "3b", 0, 0, 0.5], ["Br", "18f", 0.0174, 0.5872, 0.1605], ["Br", "18f", 0.0493, 0.179, 0.8427]], "relaxed_in": "r²SCAN+rVV10", "starting_structure": "a calculated one from the Materials Project"}, "ground_state": {"method": "r²SCAN+rVV10", "program": "our DFT code", "energy_above_hull_meV_per_atom": 23, "magnetic_order_without_4f_moments": "antiferromagnetic"}, "notes_on_the_results": {"notes": ["A run for this analysis departs from the ground state's: a moment differs by 2.23 μB. So one of the two isn't converged, or they are in different states. For that reason its figures, which follow, don't count as the crystal's values.", "Bader charges, in e, as each element's mean: Tb +1.59, Mn −2.21 and Br −0.74.", "Where an element's atoms differ, their charges by site are: Tb1 +1.98 and Tb2 +1.52.", "The atoms' regions have mean volumes, in Å³, of: Tb 18.7, Mn 29.1 and Br 37.5."]}, "run_times": {"this_property": ["Our DFT code, r²SCAN+rVV10 single point with Bader charges (40 atoms, 32 k-points, spin-polarised): 1.9 min on 16 vCPUs (AMD EPYC)."]}}